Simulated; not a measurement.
{"formula": "MnPd3", "space_group": "I4/mmm", "property": "magnetic moments under pressure", "method": {"name": "r²SCAN, from cells of slightly less and more volume with the shape and atoms relaxed, at 0 K", "program": "dft", "known_error": "In our tests of r²SCAN on three strongly magnetic metals, the net moment's fall with pressure was within 12% of the measured one in two of them, but three times too small in YFe₂, and in 29 crystals whose d ln m/d ln V was 1 or more, another meta-GGA found no magnetic order in half, and typically differed by a factor of two in the rest."}, "notes": ["The remaining notes are on the crystal's structure and ground state.", "A crystal with this formula and space group has been made, but this one began from another, predicted structure, and needn't have the same arrangement of atoms.", "r²SCAN can give a metal moments that are too large, or that the real one lacks, and can choose the wrong order."], "structure": {"cell": {"a": 3.909, "c": 7.81}, "sites": [["Mn", "2a", 0, 0, 0], ["Pd", "2b", 0, 0, 0.5], ["Pd", "4d", 0, 0.5, 0.25]], "relaxed_in": "r²SCAN", "starting_structure": "a calculated one from the Alexandria database"}, "values": {"log_moment_slope_with_log_volume": 0.28, "hydrostatic_bulk_modulus_GPa": 159}, "ground_state": {"method": "r²SCAN", "program": "dft", "energy_above_hull_meV_per_atom": 15, "magnetic_order": "antiferromagnetic"}, "notes_on_the_results": {"notes": ["With 2% less and more volume (steps of 0.02 in ln V), and the shape and atoms relaxed, in the same magnetic order, the pressure changes by +3.35 and −3.02 GPa, which is a bulk modulus of 159 GPa. Each 1% of volume changes a by 0.35% and c by 0.31%.", "The integral of the spin density's size, which is 1.17 μB per atom, changes by −0.56% when squeezed and by +0.54% when stretched, so d ln m/d ln V is 0.28.", "The remaining notes are on the crystal's structure and ground state.", "The crystal lies 15 meV per atom above another structure of this formula, a measured one (COD 1523902) in space group I4/mmm too but with its atoms arranged differently."]}, "run_times": {"this_property": ["r²SCAN relaxation in a fixed cell, 7 runs (8 atoms, 810 k-points, spin-polarised, 1 step): 12 to 14 s each on 16 vCPUs (AMD EPYC), summing to 92 s."]}}